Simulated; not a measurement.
{"formula": "BaZnP2O7", "space_group": "P-1", "property": "vacancy", "of": {"defect": "Ba vacancy", "charge": 0}, "method": {"name": "r²SCAN supercell, relaxed in a fixed cell", "program": "dft", "known_error": "In 25 pure metals the vacancy's energy was 0.3 eV from the measured one on average and up to 1.1 eV off, and five vacancies other than O's in compounds with a gap were 0.2 to 1.1 eV too low; no alloy or metallic compound was checked, and of magnetic compounds only two oxides, whose O vacancies were 0.3 and 0.9 eV too high."}, "notes": ["It is in a supercell of 88 atoms that repeats every 10.3 Å.", "In the compound the chemical potential of Ba is at most its element's, and wherever it is lower, the vacancy costs less by as much.", "Only the neutral defect was calculated, though in a crystal with a gap a charged one may cost less.", "The remaining notes are on the crystal's structure and ground state.", "The gap in r²SCAN is typically 20 to 30% too narrow, by our tests."], "caution": "Some of these results are doubtful; see the notes after them.", "structure": {"cell": {"a": 5.311, "b": 7.357, "c": 7.595, "alpha": 102.57, "beta": 92.5, "gamma": 94.11}, "sites": [["Ba", "2i", 0.2018, 0.2765, 0.4317], ["Zn", "2i", 0.2007, 0.1119, 0.8946], ["P", "2i", 0.2972, 0.7689, 0.2855], ["P", "2i", 0.2949, 0.6887, 0.8998], ["O", "2i", 0.0677, 0.8857, 0.2974], ["O", "2i", 0.1112, 0.8447, 0.9061], ["O", "2i", 0.2153, 0.5218, 0.7534], ["O", "2i", 0.2702, 0.6275, 0.0901], ["O", "2i", 0.2951, 0.6521, 0.426], ["O", "2i", 0.4315, 0.2311, 0.1031], ["O", "2i", 0.4559, 0.1087, 0.7033]], "relaxed_in": "r²SCAN", "starting_structure": "a measured one from the Crystallography Open Database"}, "values": {"formation_energy_with_its_atom_put_in_its_element_eV": 12.12, "the_same_with_no_atom_moved_eV": 12.6, "element_as": "bcc Ba (space group Im-3m)", "change_of_net_moment_muB": 2.0}, "ground_state": {"method": "r²SCAN", "program": "dft", "energy_above_hull_meV_per_atom": 0, "magnetic_order": "none"}, "notes_on_the_results": {"notes": ["Relaxing moves the nearest atoms: 10 O by 0.03 to 0.20 Å outwards.", "The crystal's gap in r²SCAN is 5.26 eV, and the vacancy leaves 2.0 holes in the valence band or near it.", "Many real oxides, nitrides and halides trap a hole on one or two anions beside a cation's vacancy, and a functional without exact exchange tends to spread it. So such a vacancy's empty levels may lie much deeper in the gap, and nothing here shows that it is a shallow acceptor.", "A learned potential (PET-OMat) gave DFT its first guess, and found no other low minimum by pushing the atoms around this vacancy. Four further starting structures for DFT had a new bond between two of the vacancy's anions. Those gave no clearly lower form."]}, "run_times": {"this_property": ["The learned potential PET-OMat, relaxations of a supercell with a vacancy (87 atoms, 1 defect position): 2.3 min on 16 vCPUs (AMD EPYC).", "r²SCAN relaxation in a fixed cell, 11 runs (6 k-points): from 39 s (87 atoms, 6 steps) to 1.9 min (87 atoms, spin-polarised, 6 steps) on 16 vCPUs, summing to 11 min.", "r²SCAN single point, 23 runs: from 5 s (22 atoms, 72 k-points) to 2.5 min (87 atoms, 6 k-points, spin-polarised) on 16 vCPUs, summing to 24 min.", "r²SCAN single point (22 atoms, 24 k-points): 8 s on 4 vCPUs (AMD EPYC).", "Together these used 10 vCPU-hours.", "Its runs, timed or not, include those on the perfect crystal, but not any shared ones behind its element's energy."]}}